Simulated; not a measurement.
{"formula": "Ba6TeS5", "space_group": "C2/m", "property": "effective masses", "method": {"name": "r²SCAN+rVV10 without spin–orbit coupling or phonons, as the bare bands' conductivity masses, averaged over each edge's carriers at 300 K", "program": "The DFT code and BoltzTraP2 26.3.1", "known_error": "In our tests against HSE06 with spin–orbit coupling, r²SCAN's mean masses were 8% off for the electrons of 12 semiconductors and 13% off for the holes of nine, which were mostly too light."}, "notes": ["A carrier's mass is the harmonic mean over directions.", "The distance to the next band is the least at one k-point, among the states within 0.1 eV of the edge.", "Spin–orbit coupling on its heavy atoms can change the masses markedly.", "Coordinates of k are in the reciprocal axes of the conventional cell.", "The remaining notes are on the crystal's structure and ground state.", "The gap in r²SCAN+rVV10 is typically 20 to 30% too narrow, by our tests.", "With spin–orbit coupling a gap in r²SCAN+rVV10 is usually too narrow, so it needn't be nearer the real one than the gap without."], "structure": {"cell": {"a": 7.965, "b": 13.789, "c": 7.955, "beta": 109.55}, "sites": [["Ba", "4i", 0.2614, 0, 0.7402], ["Ba", "8j", 0.2397, 0.3255, 0.7443], ["Te", "2a", 0, 0, 0], ["S", "2d", 0, 0.5, 0.5], ["S", "4g", 0, 0.333, 0], ["S", "4h", 0, 0.1642, 0.5]], "relaxed_in": "r²SCAN+rVV10", "starting_structure": "a calculated one from the Alexandria database"}, "values": {"electron_mass_mₑ": 0.44, "electron_masses_by_direction_mₑ": {"at 9° from [10−1]": 0.43, "at 9° from [101]": 0.44, "along b": 0.45}, "electron_density_of_states_mass_mₑ": 1.1, "effective_density_of_conduction_states_at_300_K_per_cm3": 2.7e+19, "conduction_bottom_at": "zone-boundary point k = (0.5, 0.5, −0.5)", "distance_to_the_next_conduction_band_eV": 0.47, "hole_mass_mₑ": 1.1, "hole_masses_by_direction_mₑ": {"at 8° from [10−1]": 0.86, "at 8° from [101]": 1.3, "along b": 1.3}, "hole_density_of_states_mass_mₑ": 1.7, "effective_density_of_valence_states_at_300_K_per_cm3": 5.7e+19, "valence_top_at": "Γ", "distance_to_the_next_valence_band_eV": 0.0}, "ground_state": {"method": "r²SCAN+rVV10", "program": "dft", "energy_above_hull_meV_per_atom": 27, "magnetic_order": "none"}, "run_times": {"this_property": ["r²SCAN+rVV10 single point with band energies, 6 runs (12 atoms, 3×3×3 k-mesh): from 9 s (bands at 46 k-points) to 26 s (bands at 320 k-points) on 16 vCPUs (AMD EPYC), summing to 2.0 min.", "BoltzTraP2, band interpolation and Boltzmann transport (12 atoms, 6 bands, 816 irreducible k-points): 36 s on 4 vCPUs (AMD EPYC).", "Together these used 34 vCPU-minutes."]}}